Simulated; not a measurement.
{"formula": "GdTeAt", "space_group": "Pmmn", "property": "refractive index and optical absorption", "method": {"name": "r²SCAN+rVV10 by independent particles, moved to HSE06's gap, without excitons, local fields, phonons or spin–orbit coupling", "program": "dft", "known_error": "We have no test on magnets, and in our tests on 54 other crystals with direct gaps over 1.2 eV, it missed the refractive index measured below the gap by 3% on average."}, "notes": ["Spin–orbit coupling, which is left out, narrows the band gap by an estimated 0.49 eV, and may move the onsets by as much. A solar cell's efficiency could be far from this one.", "The onsets share the error of HSE06's gap. We have no test against measurement on compounds of Po or At, and in our tests on 56 of Tl, Pb or Bi, HSE06 without spin–orbit coupling missed the measured gap by 0.5 eV on average, and was usually too wide.", "The remaining notes are on the crystal's structure and ground state.", "Nearly all the compounds of At from which the hull is built are copies of like elements' compounds, so a missing competing phase is likelier than usual.", "Spin–orbit coupling, left out unless a result names it, is strong in At. In our r²SCAN tests it raised four astatides' formation energies by 0.2 eV per At atom, lowered KAtF₄'s by as much, and narrowed the astatides' gaps by up to 0.9 eV.", "The gap in r²SCAN+rVV10 is typically 20 to 30% too narrow, by our tests.", "With spin–orbit coupling a gap in r²SCAN+rVV10 is usually too narrow, so it needn't be nearer the real one than the gap without.", "r²SCAN+rVV10 can choose the wrong magnetic order, or give one to a crystal that really has none."], "caution": "The crystal's structure or ground state is in some doubt; see the notes after the results.", "values": {"refractive_index_at_long_wavelengths": 2.58, "electronic_permittivity": 6.64, "refractive_index_at_589_nm": 2.95, "refractive_index_at_589_nm_by_polarisation": {"along a": 2.95, "along b": 3.14, "along c": 2.74}, "birefringence_at_long_wavelengths": 0.178, "birefringence_at_589_nm": 0.398, "abbe_number": null, "onset_of_direct_absorption_at_1_per_μm_eV": 2.39, "onset_above_band_gap_eV": 0.36, "onset_of_direct_absorption_at_10_per_μm_eV": 2.65, "direct_absorption_at_589_nm_per_μm": 0, "efficiency_of_an_ideal_solar_cell_0.5_μm_thick_by_direct_absorption_percent": 12.4}, "structure": {"origin_choice": 2, "cell": {"a": 4.412, "b": 6.151, "c": 8.878}, "sites": [["Gd", "2a", 0.25, 0.25, 0.1317], ["Te", "2b", 0.25, 0.75, 0.114], ["At", "2b", 0.25, 0.75, 0.615]], "relaxed_in": "r²SCAN+rVV10", "starting_structure": "a guess, made by putting other elements into another crystal's structure, with its cell estimated from like compounds, by learned potentials and a fit to DFT's volumes"}, "ground_state": {"method": "r²SCAN+rVV10", "program": "dft", "energy_above_hull_meV_per_atom": 4, "magnetic_order": "antiferromagnetic"}, "notes_on_the_results": {"notes": ["Every transition is moved up by 0.34 eV, which makes the least direct gap 2.09 eV, as in HSE06. The band gap in HSE06 is 2.03 eV, and without phonons nothing is absorbed between the two.", "The transition across r²SCAN+rVV10's least direct gap is forbidden or nearly so: its Kane energy 2|p|²/m is under 0.01 eV. The first transition at that point whose mean Kane energy is 1 eV or more lies 0.70 eV higher.", "Direct absorption that is under 1 per μm, but can still matter in a thick piece, begins at the least direct gap of 2.09 eV.", "The polarisations' onsets lie close together: their spread, from where one reaches 1 per μm to where all do, is 0.06 eV.", "Up to 9 eV, the mean ε₂, smoothed by 0.1 eV, has peaks of 9.6 at 3.3 eV, 6.9 at 5.1 eV and 7.7 at 6.6 eV.", "The mean index rises by 0.5692 from 656 to 486 nm, for an Abbe number of 3.4, which doesn't count, since the crystal absorbs at or near those wavelengths.", "Sunlight (AM1.5G) offers 14.0 mA/cm² above the band gap of 2.03 eV, of which a film 500 nm thick on a mirror, with no reflection at its front, absorbs 7.8 by direct transitions. With only the radiative loss of a perfect absorber with that gap, a film's efficiency would be 12.4%.", "In a magnet one shift for all transitions is crude, and those within an ion's own shell, which colour many such crystals, are missing. Local fields would lower the index and the absorption most for light polarised perpendicular to its layers. In our tests on four layered semiconductors, that index less the one within the layers was 0.2 to 0.6 too high, so a large birefringence may be half the real one, and a small one many times too small or of the wrong sign. If p, d or f levels of Te and At form a band edge, spin–orbit coupling mixes them, which can brighten a weak or forbidden transition, though not one that parity forbids. r²SCAN+rVV10 misplaces the f levels of Gd, so the transitions from or to them are unreliable.", "The remaining notes are on the crystal's structure and ground state.", "The crystal's relaxation moved far from the starting structure."]}, "run_times": {"this_property": ["HSE06 single point with band energies (12 atoms, 3×3×3 k-mesh, bands at 10 k-points, spin-polarised): 4.6 min on 16 vCPUs (Intel Xeon).", "PBEsol+U single point (12 atoms, 8 k-points, spin-polarised): 26 s on 4 vCPUs (Intel Xeon).", "HSE06 single point (12 atoms, 3×3×3 k-mesh, spin-polarised): 66 s on 16 vCPUs (Intel Xeon).", "r²SCAN+rVV10 single point with independent-particle optics, 2 runs (12 atoms, 72 k-points, spin-polarised): 75 s (1 k-point for the optics, 75 empty bands) and 45 min (129 empty bands, k·p interpolation between the k-points) on 16 vCPUs (Intel Xeon).", "Together these used 14 vCPU-hours."]}}